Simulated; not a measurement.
{"formula": "CaZnF4", "space_group": "I4_1/a", "property": "point defect", "of": {"defect": "Li on Zn's site"}, "method": {"name": "r²SCAN supercell at one k-point, searched from several starting structures in PBEsol, corrected for its size, and set against HSE06's band edges", "program": "VASP 6.6.1, with our DFT code for the band edges and the permittivity, and pydefect 0.10.1 for the correction", "known_error": "Twenty-four acceptors' levels were 0.26 eV from measured ones on average, and mostly too deep; formation energies were 0.5 eV off for Schottky and Frenkel pairs, nearly all in halides, and a like calculation of neutral oxygen vacancies was 0.8 eV off."}, "notes": ["Charges from +1 to −1 were calculated, in a supercell of 60 atoms whose images lie 10.0 Å apart. There, at one mean-value k-point, away from Γ, VASP relaxed seven defect structures with PBEsol, and then, with r²SCAN, the best at each charge that the defect held. A relaxation stops, often at its first step in the second functional, once it is predicted to gain under 4 meV more in the first or 8 meV in the second, and that gain is counted. One that runs out of steps may have up to 50 meV left. The size correction (after Kumagai and Oba) uses a static permittivity of 10.9 to 13.0 by axis.", "Only the nearest neighbours are listed, so longer bonds may be left out.", "The remaining notes are on the crystal's structure and ground state.", "The gap of a halide in r²SCAN is typically 25 to 35% too narrow, by our tests."], "caution": "Some of these results are doubtful; see the notes after them.", "structure": {"origin_choice": 2, "cell": {"a": 5.256, "c": 10.988}, "sites": [["Ca", "4a", 0, 0.25, 0.125], ["Zn", "4b", 0, 0.25, 0.625], ["F", "16f", 0.1795, 0.0095, 0.2857]], "relaxed_in": "r²SCAN", "starting_structure": "a measured one from the Crystallography Open Database"}, "values": {"stable_charges": null, "transition_levels": null, "formation_energy_with_fermi_level_at_valence_band_top_eV": null, "formation_energy_with_fermi_level_in_mid_gap_eV": null}, "ground_state": {"method": "r²SCAN", "program": "our DFT code", "energy_above_hull_meV_per_atom": 13, "magnetic_order": "none"}, "notes_on_the_results": {"notes": ["The band edges are HSE06's, by our DFT code, 7.8 eV apart. Aligned by the mean electrostatic potential, HSE06's valence-band top lies 1.22 eV below r²SCAN's, and its conduction-band bottom 0.50 eV above r²SCAN's, whose gap is 6.03 eV with the supercell's settings. Unless it is said below, a deep level stays put while those edges move, so its depth changes by that edge's shift.", "The defect's levels aren't settled, since at a charge of +1 a run didn't finish or didn't settle.", "The study goes on without counting those runs of the defect, so none of the numbers below is settled. That leaves no calculated state at a charge of +1, though one there may be stable. It may lie far lower, so any formation energy below may be far too high, and any charge beyond those that were calculated is a guess. As the Fermi level rises through the gap, the defect's charge goes from 0 to −1. (0/−1) lies 2.44 eV above the valence-band top and 5.32 eV below the conduction-band bottom: its hole traps itself on a pair of F that were 3.11 Å apart. That comes from the closed shell's own orbital, counted from the band edge, which avoids the self-interaction that spreads such a carrier. This level moves with that edge, so HSE06's shift is no part of its depth.", "At a charge of −1, it has 4 F at 1.92 to 1.98 Å, where Zn had 4 F at 1.93 Å. At a charge of 0 the defect has the trapped hole. It is shared by two F, which close from 3.11 to 2.01 Å and hold 55% and 42% of its orbital.", "Formation energy, not settled: −0.74 eV with the Fermi level in mid-gap (0.71 eV at the valence-band top and −4.61 eV at the conduction-band bottom), under the conditions of growth that favour the defect most, with chemical potentials, counted from the elements at 0 K, of −5.25 eV for Li and −5.59 eV for Zn, in equilibrium with F₂ gas at 1000 K and 1 bar, solid ZnF₂ from the Materials Project and solid LiF from the Materials Project. Where the energy is below zero, the defect would form until it had moved the Fermi level. These energies put the crystal 13 meV per atom above its competing phases of other formulas, which is within the functional's error, so it is taken as level with them, which narrows the chemical potentials' range or fixes them.", "At a charge of 0 the defect can capture an electron from the conduction-band bottom, which frees 5.32 eV. Its luminescence isn't settled, since its levels aren't, so these numbers are only for information. The atoms then move, by 6.3 amu^½ Å in mass-weighted distance, and give 3.16 eV to phonons, so the emission peaks at 2.16 eV. Of that relaxation, 0.77 eV is the correction for the cell's size, mostly for the ions' polarisation beyond it. The motion and its forces are only those within the cell. By the forces that set off that motion, the phonons' mean energy is 48 meV, and so the Huang–Rhys factor is 66. That makes the band 0.92 eV wide at half its height in the cold, and 1.07 eV at 300 K. The two states' parabolas cross 0.37 eV up, which is the classical barrier to capture without light. Any error in HSE06's gap passes into these energies.", "At a charge of +1 at least one starting structure didn't settle, or rearranged the whole cell, and is left out.", "The remaining notes are on the crystal's structure and ground state.", "Learned potentials relaxed some other structures of this formula and put them higher, and DFT didn't calculate them, so one may still be lower."]}, "run_times": {"this_property": ["Our DFT code, r²SCAN single point (12 atoms, 75 k-points): 7 s on 4 vCPUs (AMD EPYC).", "Our DFT code, HSE06 single point (12 atoms, 32 k-points): 13 s on 16 vCPUs (AMD EPYC).", "Our DFT code, r²SCAN single point with band energies (12 atoms, 128 k-points, bands at 4 k-points): 6 s on 4 vCPUs (AMD EPYC).", "Our DFT code, r²SCAN DFPT Γ-point phonons, permittivity and Born charges with their ground state (12 atoms, 75 k-points, further k-points of its own for the field's response): 14 s on 16 vCPUs (AMD EPYC).", "pydefect, finite-size charge corrections, 11 runs: 2 to 3 s each on 4 vCPUs (Intel Xeon), summing to 25 s.", "Its runs, timed or not, include those on the perfect crystal, and any on an element, but not those behind its hull of competing phases."]}}